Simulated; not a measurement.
{"formula": "PtSb2", "space_group": "Pa-3", "property": "the paramagnet's gap, local moments and mass enhancement, from its d electrons' repulsion", "method": {"name": "DFT+DMFT, starting from the crystal as relaxed in r²SCAN", "program": "w2dynamics 1.1.5; Quantum ESPRESSO 7.5; TRIQS 4.0.2", "settings": {"double_counting": "fixed", "kelvin": 600, "anion_u": true}, "run_in": "r²SCAN+DMFT at 600 K with a fixed double counting", "by_quantity": ["band gap, Sommerfeld coefficient: r²SCAN+DMFT at 600 K with a fixed double counting, paramagnetic"], "in_general": "Dynamical mean-field theory solves open d shells' density–density repulsion by quantum Monte Carlo, without magnetic order, spin–orbit coupling or correlations between atoms. It starts from DFT, with a fixed U lowering anions' p levels. U is from linear response (±0.5 eV), and J 70% of the atom's. Gaps are mostly within 1 eV of measurement (Fe₂O₃'s is nearly doubled), γ within about threefold. Some Mott insulators stay metallic. Its bands are r²SCAN's, or PBEsol's if that loop fails, lets a d count run away or loses a high spin. In our tests, whose pseudopotentials kept their model core charges, its gaps on r²SCAN's and PBEsol's bands differed by up to about 0.8 eV, either way. On r²SCAN's bands with those pseudopotentials, over a third of the high-spin oxides of Mn, Fe and Co didn't settle, and so got no values. On PBEsol's, the fluoride MnF₂'s gap is 2 to 4 eV too narrow. Quantum ESPRESSO gives the bands and U. TRIQS gives the orbitals and lattice sums, and w2dynamics the Monte Carlo, which TRIQS repeats. Our own scripts run the loop, fit the self-energy, and derive gaps, masses and γ.", "caveats": ["Peaks that lie over 1 eV away are rough, and may merge.", "A broad band may give none, though it holds many states. A lasting moment is the square root of the spin's correlation over an imaginary time of ħ/2kT.", "Hund's coupling, the double counting and the use of a U on anions were chosen here to suit measured gaps, masses and heat capacities, perhaps including this crystal's."]}, "structure": {"cell": {"a": 6.504}, "sites": [["Pt", "4a", 0, 0, 0], ["Sb", "8c", 0.3754, 0.3754, 0.3754]], "relaxed_in": "r²SCAN", "starting_structure": "a measured one from the Crystallography Open Database"}, "values": {"paramagnet's_state_by_DMFT_(insulator_semimetal_bad_metal_damped_metal_or_Fermi_liquid)": "Fermi liquid", "paramagnet's_gap_by_DMFT_in_eV": 0, "magnetic_ions'_share_of_the_states_at_the_poorer_edge_of_the_gap_by_DMFT_taken_as_0_if_there_is_no_gap_or_a_wide_band_sets_it_in_%": 0, "mass_enhancement_by_DMFT": 1.0, "electronic_heat_capacity_coefficient_γ_by_DMFT_per_formula_unit_in_mJ/(mol_K²)": 0.6, "paramagnet's_largest_lasting_local_moment_along_one_axis_by_DMFT_in_μB": 0, "largest_instantaneous_local_moment_along_one_axis_by_DMFT_in_μB": 0.92}, "notes_on_the_results": {"notes": ["DFT+DMFT of the paramagnet at 600 K, by w2dynamics and TRIQS on Quantum ESPRESSO's r²SCAN bands without spin (with a GGA's pseudopotentials, remade without their model core charges). The p levels are lowered by a fixed U, from linear response in other compounds: 2 eV on Sb. The d shells have U from linear response in PBEsol and J at 70% of the free atom's: 5.0 and 0.64 eV for Pt. Spin–orbit coupling is left out, though in Pt it can decide the state. The double counting is fixed at the bands' own d counts, which holds the shells near those, in place of the density's feedback.", "The paramagnet has no gap. Within a few kT of the Fermi level it has 0.12 states per eV per atom, against 0.08 in the bands. Its quasiparticles are 1.01 times as heavy as band electrons. Without that mass, but shifted by the self-energy and interpolated onto a finer mesh, their bands would have 0.08 states per eV per atom over about 0.1 eV at the Fermi level, or 0.2 per formula unit. With the mass, that gives a γ of 0.6 mJ/(mol K²) per formula unit, or 0.2 per atom, to which phonons would add. Those shifted bands' states are 18% Pt d, and the mass is the mean over them of each orbital's own, which is 1 − Im Σ/ω at the first Matsubara frequency, with 1 for the rest. The quasiparticles are long-lived, with no lasting moment of over 1.0 μB, so it is a Fermi liquid. Their scattering rate, as a half-width, is under 0.05 kT.", "Pt's d shell holds 9.08 electrons with its share of the bonds (8.97 in the bands), and that number fluctuates by ±0.75. Electrons in each orbital, with its mass enhancement: eg 1.63 (1.07) × 2; t₂g 1.94 (1.07) × 2; t₂g 1.94 (1.07).", "Pt's moment is 0.92 μB at any instant, as a root mean square along one axis, and 0.00 μB of that lasts rather than being screened. Independent electrons with these occupations would have 0.88 μB at any instant. Its d states peak at about −3.9 eV from the Fermi level. Peaks that lie over 1 eV away are rough, and may merge. A broad band may give none, though it holds many states. A lasting moment is the square root of the spin's correlation over an imaginary time of ħ/2kT. In a Fermi liquid it shrinks on cooling, and under about 0.15 μB it can't be told from zero."]}, "run_times": {"this_calculation": ["Quantum ESPRESSO, DFPT@PBEsol linear-response Hubbard U with its ground state (12 atoms, 1 perturbed atom, coarse k- and q-meshes): 70 s on 16 vCPUs (AMD EPYC)."]}}